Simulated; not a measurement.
{"conductor": "RuAl (CsCl type)", "boundary": "Σ9 (221)[1-10] symmetric tilt boundary", "disorientation_deg": 38.9, "guest": "Cu in place of Al", "series": ["The resistance that guests add to the Σ9 (221)[1-10] symmetric tilt boundary of RuAl (CsCl type)", "The resistance that Cu adds to conductors' grain boundaries"], "method": "Landauer transmission at zero bias between two semi-infinite perfect crystals, from plane-wave PAW DFT in our DFT code, in r²SCAN, PBEsol and LAK (the meta-GGA of Lebeda, Aschebrock and Kümmel), all on one structure. The junction's potential comes from a slab of 97 atoms, with about 15 Å or more of each crystal, k-points that span 38 Å or more, a Gaussian smearing of 0.1 eV and no search for lower electronic states. Each crystal's potential comes from a bulk run of its own. The plane waves fade out smoothly around 450 eV in r²SCAN, 360 eV in PBEsol and 570 eV in LAK. The conductance per area, G, is averaged over the electrons' energies at 300 K, with the atoms at rest, and is summed over 753 inequivalent k-points in r²SCAN, which the program refined. With G₁ and G₂ the perfect crystals' ballistic conductances, the specific resistance is 1/G − (1/G₁ + 1/G₂)/2, a formula that takes the arriving electrons' directions to be randomised. 1 fΩ m² is 10⁻¹⁵ Ω m². Those sizes and methods are of the cell with 3.75 guests per nm². The clean boundary has the same cutoffs, in its own repeat.", "structure_found_by": "The clean boundary is flat, ordered and at 0 K. 1,009 trials on interatomic potentials, ranked by the learned potential PET-MAD, proposed its forms, at the crystal's own composition. r²SCAN relaxed the best in a periodic bicrystal, whose boundaries are about 12 Å apart, and this is the lowest that ended soundly, or the simplest that ties with it. It was then set between two perfect crystals at r²SCAN's lattice, which were held at the offset of that bicrystal's grains, and r²SCAN relaxed the 19 Å between them again, in a slab with about 7 Å or more of each. At 1.25 guests per nm², a learned potential proposed the guest's sites, r²SCAN relaxed 4 of them, and the lowest sound one was taken. Each denser cell starts from that site in a smaller repeat, with no new search, so it needn't be the lowest form at its coverage, and whether it would form wasn't calculated. Every cell was relaxed as a bicrystal with guests at one of its two boundaries, whose grains could part and slide, and then between perfect crystals as the clean one was. The guests are an ordered array, and not a random one. The dilute guest had no moment over 0.1 μB, so no cell has spin.", "tests": "On 15 ordered grain boundaries in 11 conductors, 25 Å of each crystal in the slab changed the resistance by at most 0.5%. Relaxing a region about 10 Å thicker around each of those boundaries changed its resistance by at most 2%. As a second code, SIESTA with TBtrans repeated 200 of our smaller ordered boundaries in PBEsol, on the same structures and by the same formula. Of those, 95 had a guest, and 183 were drawn at random. It gave no result on 2 more. Our DFT code's whole resistance differed from SIESTA's by a median 1.3%, and by at most 20%. In seven null tests, in which the guest was the host's own atom in a shaken supercell, the resistance came within 1.5% of the clean boundary's, and our margin for a real change is twice that. Without the refined run, what the guests add in the main method moved by a median 0.2% of the clean boundary's resistance, and by at most 3%, in 51 cells of 19 cases. A null test at copper's coherent twin was then 3.6% off, so without that run the margin is 7% at a boundary that reflects under a tenth.", "lab_check": "We found no usable measurement of what a known amount of an impurity adds to a boundary's resistance. On elemental metals' clean boundaries this method missed its lab check, as in earlier studies, since real polycrystals resisted up to several times as much.", "the_dilute_site": {"about": "In r²SCAN, PBEsol and RPBE, on r²SCAN's structures, scaled to each method's lattice, at a fixed length and at 0 K. A negative energy favours the boundary over the guest's lowest such site in the bulk. In 20 tests, twice the area moved such an energy by about 0.04 eV on average (3 to 6% of the mean size), and by 0.2 eV at most. The lab check above isn't of these energies.", "sort": "in place of Al", "distance_from_the_boundary's_plane_A": 1.52, "segregation_energy_eV": {"r²SCAN": -0.37, "PBEsol": -0.36, "RPBE": -0.39}}, "by_coverage": [{"guests_per_nm2": 1.25, "guests'_spacing_along_their_rows_and_between_those_A": [8.9, 8.9], "doubts": ["Some of these results are doubtful; see the notes after them."], "results": {"r²SCAN": {"specific_resistance_fOhm_m2": 0.942, "conductance_per_fOhm_m2": 0.5998, "perfect_crystal's_ballistic_conductance_per_fOhm_m2": 1.38, "percent_of_channels_reflected": 56.5, "program's_estimate_of_the_k_sum's_error_in_the_conductance_percent": 0.8}, "PBEsol": {"specific_resistance_fOhm_m2": 0.905, "conductance_per_fOhm_m2": 0.6133, "perfect_crystal's_ballistic_conductance_per_fOhm_m2": 1.38, "percent_of_channels_reflected": 55.5, "program's_estimate_of_the_k_sum's_error_in_the_conductance_percent": 0.8}, "LAK": {"specific_resistance_fOhm_m2": 0.998, "conductance_per_fOhm_m2": 0.5798, "perfect_crystal's_ballistic_conductance_per_fOhm_m2": 1.38, "percent_of_channels_reflected": 57.9, "program's_estimate_of_the_k_sum's_error_in_the_conductance_percent": 0.7}}, "clean_boundary's_specific_resistance_fOhm_m2": {"r²SCAN": 0.85, "PBEsol": 0.819, "LAK": 0.901}, "added_resistance_fOhm_m2": {"r²SCAN": 0.092, "PBEsol": 0.086, "LAK": 0.097}, "added_as_percent_of_the_clean": {"r²SCAN": 11, "PBEsol": 10, "LAK": 11}, "agreement": "All 3 methods with a value have it raise the resistance, by 10% to 11%.", "in_r²SCAN": {"guest's_neighbours_within_1.25_times_its_shortest_bonds_A": {"Ru": [2.53, 2.62, 2.62, 2.63, 2.63, 2.64, 2.68], "Al": [2.61, 2.61, 2.91, 3.13, 3.13, 3.15]}, "widening_over_the_clean_boundary_A": -0.02, "grains'_slide_from_the_start_A": 0.02, "largest_change_in_a_distance_under_3.5_A_from_the_start_A": 0.02, "guest's_Bader_charge_e": -0.04}, "notes_on_the_results": {"doubts": ["In r²SCAN and PBEsol and LAK this cell or the clean one lacks the second, refined self-consistent run, so their difference is less sure."]}}, {"guests_per_nm2": 3.75, "guests'_spacing_along_their_rows_and_between_those_A": [4.2, 6.3], "doubts": ["Some of these results are doubtful; see the notes after them."], "results": {"r²SCAN": {"specific_resistance_fOhm_m2": 1.19, "conductance_per_fOhm_m2": 0.5228, "perfect_crystal's_ballistic_conductance_per_fOhm_m2": 1.38, "percent_of_channels_reflected": 62.1, "program's_estimate_of_the_k_sum's_error_in_the_conductance_percent": 0.8}, "PBEsol": {"specific_resistance_fOhm_m2": 1.13, "conductance_per_fOhm_m2": 0.5393, "perfect_crystal's_ballistic_conductance_per_fOhm_m2": 1.38, "percent_of_channels_reflected": 60.9, "program's_estimate_of_the_k_sum's_error_in_the_conductance_percent": 0.7}, "LAK": {"specific_resistance_fOhm_m2": 1.27, "conductance_per_fOhm_m2": 0.5017, "perfect_crystal's_ballistic_conductance_per_fOhm_m2": 1.38, "percent_of_channels_reflected": 63.6, "program's_estimate_of_the_k_sum's_error_in_the_conductance_percent": 0.7}}, "clean_boundary's_specific_resistance_fOhm_m2": {"r²SCAN": 0.85, "PBEsol": 0.819, "LAK": 0.901}, "added_resistance_fOhm_m2": {"r²SCAN": 0.337, "PBEsol": 0.31, "LAK": 0.367}, "added_as_percent_of_the_clean": {"r²SCAN": 40, "PBEsol": 38, "LAK": 41}, "agreement": "All 3 methods with a value have it raise the resistance, by 38% to 41%.", "in_r²SCAN": {"guest's_neighbours_within_1.25_times_its_shortest_bonds_A": {"Ru": [2.55, 2.64, 2.64, 2.64, 2.64, 2.64, 2.68], "Al": [2.62, 2.62, 2.9, 3.11, 3.14, 3.14, 3.19]}, "widening_over_the_clean_boundary_A": -0.05, "grains'_slide_from_the_start_A": 0.1, "largest_change_in_a_distance_under_3.5_A_from_the_start_A": 0.12, "guest's_Bader_charge_e": -0.04}, "notes_on_the_results": {"doubts": ["In r²SCAN and PBEsol and LAK this cell or the clean one lacks the second, refined self-consistent run, so their difference is less sure."]}}], "the_boundary": {"about": "In r²SCAN, for the clean boundary in the periodic bicrystal. A bond joins unlike atoms within 3.23 Å. An atom is disturbed if its neighbours lie, as a root mean square, over a tenth of the shortest bond from their places in either grain.", "lattice_constants_A": [2.983, 2.983, 2.983], "energy_J_m2": 1.582, "excess_volume_A3_per_A2": 0.28, "repeat's_area_A2": 26.7, "the_boundary's_plane_is": "a mirror", "disturbed_atoms_per_nm2": 41.2, "net_bonds_missing_per_nm2": 7.5, "shortest_distances_A": {"bicrystal": {"Al–Al": 2.75, "Al–Ru": 2.34, "Ru–Ru": 2.53}, "bulk": {"Al–Al": 2.98, "Al–Ru": 2.58, "Ru–Ru": 2.98}}}, "structure_at_3.75_guests_per_nm2": {"guest's_place_among_the_atoms_between_counted_from_0": 15, "repeat_in_the_plane_A": [[4.2186, 0.0, 0.0], [2.1093, 6.328, 0.0]], "lower_crystal": {"fills_the_heights_below_A": 2.876, "vectors_A": [[4.2186, 0.0, 0.0], [-2.1093, 6.328, 0.0], [0.0, -2.8124, 0.9943]], "atoms_A": [["Ru", 2.11, -0.006, 6.108], ["Al", 2.11, -0.709, 8.594]]}, "atoms_between_A": [["Ru", 4.219, 2.105, 3.121], ["Al", 2.11, 0.704, 3.612], ["Ru", 2.11, 5.623, 4.133], ["Al", 4.219, 4.205, 4.625], ["Ru", 2.11, 2.819, 5.106], ["Al", 4.219, 1.41, 5.621], ["Ru", 4.219, 6.32, 6.079], ["Al", 2.11, 4.901, 6.659], ["Ru", 4.219, 3.508, 7.13], ["Al", 2.11, 2.133, 7.53], ["Ru", 4.219, 0.687, 8.109], ["Al", 4.219, 5.638, 8.496], ["Ru", 2.11, 4.217, 9.346], ["Al", 4.219, 2.707, 9.567], ["Ru", 2.11, 1.432, 9.927], ["Cu", 4.219, 0.044, 10.706], ["Ru", 4.219, 4.801, 10.904], ["Al", 2.11, 0.688, 12.126], ["Ru", 4.22, 2.237, 12.17], ["Al", 2.11, 3.621, 12.321], ["Ru", 4.22, 4.892, 13.429], ["Al", 4.219, 0.15, 13.812], ["Ru", 2.11, 1.524, 14.32], ["Al", 4.22, 2.816, 14.8], ["Ru", 2.11, 4.32, 15.123], ["Al", 4.22, 5.763, 15.854], ["Ru", 4.22, 0.802, 16.302], ["Al", 2.11, 2.233, 16.784], ["Ru", 4.22, 3.622, 17.248], ["Al", 2.11, 5.005, 17.724], ["Ru", 2.11, 0.105, 18.29], ["Al", 4.22, 1.524, 18.764], ["Ru", 2.11, 2.921, 19.257], ["Al", 4.22, 4.313, 19.744], ["Ru", 2.11, 5.726, 20.243], ["Al", 2.11, 0.808, 20.758], ["Ru", 4.22, 2.212, 21.25]], "upper_crystal": {"fills_the_heights_above_A": 21.493, "vectors_A": [[-4.2186, 0.0, 0.0], [2.1093, -6.328, 0.0], [0.0, 2.8124, 0.9943]], "atoms_A": [["Ru", 2.11, 0.1, 18.261], ["Al", 2.11, 0.803, 20.747]]}}, "run_times": ["r²SCAN relaxation between two leads, in our DFT code (65 atoms): 10 s on one H200.", "r²SCAN relaxation of a bicrystal and its third vector, in our DFT code (144 atoms): 12 s on one H100.", "r²SCAN relaxation of a bicrystal and its third vector, in our DFT code (144 atoms): 50 s on 32 vCPUs (AMD EPYC 9755).", "r²SCAN relaxation between two leads, in our DFT code, 2 runs (65 to 195 atoms): 64 to 376 s each on 32 vCPUs (AMD EPYC 9755).", "r²SCAN transmission in our DFT code, 2 runs (97 to 291 atoms): 74 to 327 s each on one H100.", "PBEsol transmission in our DFT code, 2 runs (97 to 291 atoms): 73 to 301 s each on one H100.", "LAK transmission in our DFT code, 2 runs (97 to 291 atoms): 93 to 422 s each on one H100.", "r²SCAN transmission in our DFT code (97 atoms): 387 s on 32 vCPUs (Intel Xeon).", "PBEsol transmission in our DFT code (97 atoms): 504 s on 32 vCPUs (AMD EPYC 9755).", "LAK transmission in our DFT code (97 atoms): 640 s on 32 vCPUs (AMD EPYC 9755).", "r²SCAN relaxation of a bicrystal and its third vector, in our DFT code, 2 runs (48 atoms): 22 to 110 s each on 16 vCPUs (Intel Xeon, Intel Xeon 6975P-C)."]}